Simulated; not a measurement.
{"formula": "C5H9ErN2O8", "space_group": "C222_1", "property": "effective masses", "method": {"name": "r²SCAN+rVV10 without spin–orbit coupling or phonons, as the bare bands' conductivity masses, averaged over each edge's carriers at 300 K", "program": "Our DFT code and BoltzTraP2 26.3.1"}, "notes": ["A carrier's mass is the harmonic mean over directions.", "The distance to the next band is the least at one k-point, among the states within 0.1 eV of the edge.", "Real 4f levels, which are left out, can lie within the gap, and then take the place of a band edge.", "Values are capped at 50 mₑ. A heavier mass is only rough, and the interpolation's noise can make it far too light.", "Coordinates of k are in the reciprocal axes of the conventional cell.", "The remaining notes are on the crystal's structure and ground state.", "Er is calculated as trivalent, with its 4f electrons held in the core, so their moment and levels are left out. Its PAW file is pslibrary's, regenerated with an added f projector that was set by agreement with VASP.", "The gap in r²SCAN+rVV10 is usually too narrow, but the 4f levels that are left out, above all Pr's and Tb's, can really lie inside a wide gap, and make the real one narrower still."], "caution": "Some of these results are doubtful; see the notes after them.", "values": {"electron_mass_mₑ": 6.1, "electron_masses_by_direction_mₑ": {"along c": 2.9, "along a": 8.0, "along b": "over 50"}, "electron_density_of_states_mass_mₑ": 8.4, "effective_density_of_conduction_states_at_300_K_per_cm3": 6.1e+20, "conduction_bottom_at": "zone-boundary point k = (0.5, 0.5, 0)", "distance_to_the_next_conduction_band_eV": 0.01, "hole_mass_mₑ": 5.7, "hole_masses_by_direction_mₑ": {"along c": 2.4, "along b": 15, "along a": 25}, "hole_density_of_states_mass_mₑ": 6.7, "effective_density_of_valence_states_at_300_K_per_cm3": 4.3e+20, "valence_top_at": "Γ", "distance_to_the_next_valence_band_eV": 0.02}, "structure": {"cell": {"a": 6.579, "b": 18.25, "c": 8.317}, "sites": [["N", "8c", 0.1413, 0.0603, 0.1664], ["H", "4a", 0.7463, 0, 0], ["H", "4b", 0, 0.1532, 0.25], ["H", "4b", 0, 0.8117, 0.25], ["H", "8c", 0.16, 0.0048, 0.1725], ["H", "8c", 0.2034, 0.2092, 0.4449], ["H", "8c", 0.2388, 0.0913, 0.0997], ["Er", "4b", 0, 0.3567, 0.25], ["C", "4a", 0.5785, 0, 0], ["C", "4b", 0, 0.0935, 0.25], ["C", "4b", 0, 0.872, 0.25], ["C", "8c", 0.2322, 0.2558, 0.5265], ["O", "8c", 0.0128, 0.4492, 0.429], ["O", "8c", 0.1664, 0.0959, 0.727], ["O", "8c", 0.1735, 0.318, 0.4821], ["O", "8c", 0.1777, 0.2566, 0.1567]], "relaxed_in": "r²SCAN+rVV10", "starting_structure": "a measured one from the Crystallography Open Database"}, "ground_state": {"method": "r²SCAN+rVV10", "program": "our DFT code", "energy_above_hull_meV_per_atom": 123, "magnetic_order_without_4f_moments": "none"}, "notes_on_the_results": {"notes": ["Electrons, whose edge lies at the zone-boundary point k = (0.5, 0.5, 0): 2.87 mₑ along c, 7.97 along a and 61 along b, with a harmonic mean of 6.12. Their density-of-states mass, with all bands and valleys, is 8.38 mₑ. At the edge's own wavevector, the next band lies 0.03 eV higher. Among the states within 0.1 eV of the edge, that vertical distance falls to about 0.01 eV."], "on_the_method": {"known_error": "We have no test on bands as narrow as its electrons' and holes', whose masses depend strongly on the functional, and whose real carriers often hop as small polarons."}}, "run_times": {"this_property": ["Our DFT code, r²SCAN+rVV10 single point with band energies, 6 runs (50 atoms, 24 k-points): from 12 s (bands at 1 k-point) to 88 s (bands at 320 k-points) on 16 vCPUs (AMD EPYC), summing to 4.6 min.", "BoltzTraP2, band interpolation and Boltzmann transport (50 atoms, 15 bands, 182 irreducible k-points): 4 s on 4 vCPUs (AMD EPYC).", "Together these used 73 vCPU-minutes."]}}